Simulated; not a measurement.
{"formula": "ScGa3", "space_group": "Pm-3m", "property": "electron–phonon coupling and superconductivity", "method": {"name": "Harmonic phonons and their coupling to the electrons by linear response in r²SCAN, without spin–orbit coupling, and then the isotropic Eliashberg equations, with an assumed μ* of 0.13, the conventional value (arXiv:cond-mat/9604124), which we take at the phonons' root mean square energy", "program": "dft", "known_error": "In our tests on 39 superconductors it gave 0.3 to 5.5 times the measured transition temperature, and typically 1.3 times, on 20 its λ was typically 1.5 times the value inferred from experiment, and a few metals that hardly superconduct, or don't, got transitions of up to 12 K."}, "notes": ["The mesh of phonons stands for a supercell 12 Å wide. The electrons' smearing of 0.4 eV, with which the phonons were calculated, can hide a weak charge-density wave. For the sums over the Fermi surface, the phonons and their coupling were interpolated onto a much denser mesh.", "Our own script gets the gap at 0 K, which is Δ and not 2Δ, from the isotropic transition by Mitrović's fit, the coherence length from that gap, and the penetration depth from λ and the plasma energy, as means over directions for a crystal without defects."], "caution": "Some of these results are doubtful; see the notes after them.", "values": {"electron_phonon_coupling_lambda": 0.57, "lambda_by_the_element_that_moves": {"Sc": 0.15, "Ga": 0.42}, "three_lowest_branches_share_of_lambda_percent": 31, "most_strongly_coupled_share_of_the_zone_that_gives_half_of_lambda_percent": 44, "superconducting_temperature_K": 2.3, "superconducting_temperature_at_other_mu_star_K": {"0.10": 3.6, "0.16": 1.4}, "superconducting_temperature_anisotropic_K": 2.3, "superconducting_temperature_by_mcmillans_formula_K": 2.6, "superconducting_temperature_by_allen_and_dynes_formula_K": 2.7, "superconducting_gap_meV": 0.35, "gap_spread_percent": 14, "london_penetration_depth_nm": 35, "coherence_length_nm": 320, "sommerfeld_coefficient_with_phonon_enhancement_mJ_per_K2_per_mol_of_formula_units": 6.7, "states_of_both_spins_at_fermi_level_per_eV_per_atom": 0.45, "plasma_energy_eV": 7.1, "root_mean_square_fermi_speed_1e6_m_per_s": 0.85, "coupling_weighted_logarithmic_mean_phonon_energy_meV": 17, "coupling_weighted_root_mean_square_phonon_energy_meV": 20, "lambda_times_mean_square_phonon_energy_meV2": 230, "phonon_energy_below_which_half_of_lambda_lies_meV": 17, "highest_phonon_energy_meV": 33}, "measured": ["The measured superconducting critical temperature is 2.1 ± 0.2 K, by magnetisation, heat capacity and resistivity, on a single crystal (Svanidze and Morosan, arXiv:1205.6836, 2012).", "The measured Sommerfeld coefficient is 7.03 mJ/K² per mole of formula units, below 8 K, from the heat capacity, on a single crystal (Svanidze and Morosan, arXiv:1205.6836, 2012).", "A measured coefficient includes the enhancement of the electrons' mass by phonons and by spin fluctuations.", "Measured: Sommerfeld coefficient 1.76 mJ/(K² mol of atoms) (below 8 K, from the heat capacity, on a single crystal).", "Measured: electron–phonon coupling constant 0.45 (by McMillan's formula, inverted McMillan formula from Tc and the Debye temperature)."], "structure": {"cell": {"a": 4.073}, "sites": [["Sc", "1a", 0, 0, 0], ["Ga", "3c", 0, 0.5, 0.5]], "relaxed_in": "r²SCAN", "starting_structure": "a measured one from the Crystallography Open Database"}, "ground_state": {"method": "r²SCAN", "program": "dft", "energy_above_hull_meV_per_atom": 0, "magnetic_order": "none"}, "notes_on_the_results": {"notes": ["The anisotropic transition temperature is from equations that let the gap vary over the Fermi surface, and follow the density of states away from the Fermi level. At a quarter of that temperature, the middle 90% of the states at the Fermi level have gaps of 0.33 to 0.38 meV, a spread of 14% of their mean.", "With an eighth of the points on the mesh for the Fermi surface, λ comes out 19% lower, and the transition 1.5 K lower. That is usually mostly the coarser mesh's own error, and no error bar. The full mesh's density of states is within 3% of the converged one. The phonons' own mesh wasn't refined. The phonons were calculated directly at none of the wavevectors that would double the primitive cell, so an instability there could be missed."]}, "run_times": {"this_property": ["r²SCAN single point (4 atoms, 128 k-points): 4 s on 4 vCPUs (AMD EPYC).", "r²SCAN relaxation, 2 runs (4 atoms): 7 s (9×9×9 k-mesh, 4 steps) and 13 s (3,456 k-points, 5 steps) on 4 vCPUs (AMD EPYC).", "r²SCAN DFPT electron–phonon coupling with its ground state, Boltzmann resistivity and Eliashberg equations (4 atoms, 9×9×9 k-mesh, 3×3×3 q-mesh, 24×24×24 fine k- and q-mesh): 11 min on 16 vCPUs (AMD EPYC).", "Together these used 2.9 vCPU-hours."]}}